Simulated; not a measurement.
{"formula": "CrRu3Ga2", "space_group": "P4/mmm", "property": "relaxed structure and formation energy", "method": {"name": "r²SCAN", "program": "dft", "known_error": "On magnetic metals in our tests, it missed measured formation enthalpies by 0.08 eV per atom and volumes by 2% on average. Its competing phases and elements may have used any of our builds. Put on one zero, their energies agreed within 0.13 meV per atom in nine of ten, but about one magnetic run in fifty ended in another state."}, "notes": ["A learned potential took the relaxation's first steps, and DFT finished it. No distortion of lower symmetry was looked for, except any that an order of spins or orbitals brings, so the crystal may be unstable against one.", "The hull is built from a list of measured and predicted phases of these elements, in the same method. Most of those were relaxed by a learned potential and then loosely by DFT, which in a few left the potential's cell as it was.", "In our tests the cohesive energies of 22 transition metals missed by 0.4 eV per atom on average, and a compound carries its elements' errors in proportion.", "The states at the Fermi level are averaged over about 0.1 eV.", "A label such as Ru1 counts that element's sites, in the structure's order.", "Our list of phases has no other structure of this formula, so none was compared.", "r²SCAN puts the magnetic metals Cr, Fe and Co too low in energy beside many of their compounds, so one that has been made can seem unstable, most of all where that element is among its competing phases. In our tests, the formation energies of CoSb, Co₂P, Zr₂Co, HfCo₂, FeGe, FeSi and Cr₃Si lay about 0.1 to 0.2 eV per atom above measured ones, but those of Pt's alloys with Cr or Fe (CrPt₃, FePt, FePt₃ and Fe₃Pt) lay about as far below.", "r²SCAN can give a metal moments that are too large, or that the real one lacks, and can choose the wrong order."], "values": {"formation_energy_eV_per_atom": -0.23, "energy_above_hull_meV_per_atom": 24, "cohesive_energy_eV_per_atom": 4.91, "band_gap_eV": 0.0, "states_at_fermi_level_per_eV_per_atom": 0.6, "unenhanced_sommerfeld_coefficient_mJ_per_K2_per_mol_of_atoms": 1.42, "density_g_per_cm3": 10.27, "volume_Å3_per_atom": 13.33, "magnetic_order": "ferromagnetic", "kind_of_order_is_decided_in_this_method": true, "net_moment_μB_per_formula_unit": 1.44, "dimensions_of_bonding": 3, "is_polar": false, "nearest_neighbours_Å": {"Cr–Ru": 2.58, "Ru–Ga": 2.58}, "neighbours": {"Cr": "8 Ru at 2.58 Å, 4 Cr at 2.97 Å and 2 Ga at 3.03 Å", "Ru1": "8 Ga at 2.58 Å and 6 Ru (4 at 2.97 and 2 at 3.03 Å)", "Ru2": "4 Cr at 2.58 Å, 4 Ga at 2.61 Å and 6 Ru (5 at 2.97 and 1 at 3.03 Å)", "Ga": "8 Ru (4 at 2.58 and 4 at 2.61 Å), 5 Ga (4 at 2.97 and 1 at 2.99 Å) and 1 Cr at 3.03 Å"}, "lowest_mixture_of_other_formulas": [{"formula": "CrRu6Ga5", "space_group": "Immm", "share_of_atoms": 0.5, "formation_energy_eV_per_atom": -0.301, "structure_is_by_analogy": true}, {"formula": "Ru2CrGa", "space_group": "Fm-3m", "share_of_atoms": 0.5, "formation_energy_eV_per_atom": -0.207, "structure_is_from": "the Materials Project"}], "energy_above_that_mixture_meV_per_atom": 24}, "structure": {"cell": {"a": 2.975, "c": 9.039}, "sites": [["Cr", "1a", 0, 0, 0], ["Ru", "1d", 0.5, 0.5, 0.5], ["Ru", "2h", 0.5, 0.5, 0.1644], ["Ga", "2g", 0, 0, 0.3348]], "relaxed_in": "r²SCAN", "before_relaxation": {"source": "a calculated one from the Alexandria database", "space_group": "P4/mmm", "cell": {"a": 2.998, "c": 9.106}, "sites": [["Cr", "1a", 0, 0, 0], ["Ru", "1d", 0.5, 0.5, 0.5], ["Ru", "2h", 0.5, 0.5, 0.1623], ["Ga", "2g", 0, 0, 0.3341]]}}, "notes_on_the_results": {"notes": ["The formation energy is relative to antiferromagnetic bcc Cr, hcp Ru and α-Ga."]}, "run_times": {"relaxation_and_ground_state": ["The learned potential PET-OMat, first guess at the structure, which DFT may not use (6 atoms): 9 s on 4 vCPUs (Intel Xeon).", "r²SCAN single point, 13 runs: from 8 s (6 atoms, 128 k-points, spin-polarised) to 23 s (12 atoms, 392 k-points, spin-polarised, light settings) on 4 vCPUs, summing to 3.0 min.", "r²SCAN single point, 7 runs (spin-polarised): from 8 s (12 atoms, 300 k-points, light settings) to 33 s (24 atoms, 288 k-points) on 16 vCPUs (AMD EPYC), summing to 1.9 min.", "r²SCAN relaxation, 4 runs (spin-polarised): from 9 s (6 atoms, 486 k-points, 5 steps) to 50 s (24 atoms, 288 k-points, 4 steps) on 16 vCPUs (AMD EPYC), summing to 89 s.", "r²SCAN single point, 4 runs (6 atoms, spin-polarised, light settings): from 21 s (486 k-points) to 35 s (800 k-points) on 4 vCPUs (AMD EPYC), summing to 1.8 min.", "r²SCAN single point with band energies (6 atoms, 1,152 k-points, bands at 247 k-points, spin-polarised): 13 s on 16 vCPUs (AMD EPYC).", "Together these used 77 vCPU-minutes."]}}